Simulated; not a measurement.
{"formula": "ScHf2Zr", "space_group": "Imm2", "property": "orbital make-up of the electronic states", "method": {"name": "r²SCAN, with Löwdin's projections of the states", "program": "our DFT code", "known_error": "In our tests on 61 crystals, our DFT code and VASP agreed within 0.05 eV on a centre and 1 point on a share nine times in ten, but another choice of orbitals often changes a share by 10 to 60% of itself, and typically moves a centre by 0.1 eV, or by 0.3 for an early metal's d and 0.7 for a metal's p."}, "notes": ["Our DFT code projects the states on free atoms' orbitals, made orthogonal by Löwdin's method, and our own script averages over energy, so counts and shares are approximate.", "A shell's centre is the mean energy of the middle 80% of its filled states, over all its element's atoms, and its marks are the means around their 10% and 90% points. Its count includes its share of the bonds, so a formally empty shell has one too.", "Energies are from the Fermi level, and states are counted down to −17 eV. A shell may have gaps between its marks, so its centre is a mean and needn't be a level. Weight in a distant band can pull a mark far out, and the centre too.", "Densities of states are of both spins, and are converged to about 5%, except beside narrow peaks and in dips. Those at the Fermi level are averaged over about 0.1 eV, so beside a steep edge they take in its tail.", "The rest of the states lies in shells that aren't named, such as most elements' outer s, or in no orbital, as between the atoms. Most metals' empty p shells aren't projected on, so their neighbours' counts and shares take in part of that weight.", "The d shell of Sc is wide enough to take in part of the neighbours' states, so its weight in the filled states and at the Fermi level can be too high.", "These states are calculated without spin–orbit coupling, which would split Hf 5d."], "values": {"filled_shells": {"Sc 3d": {"electrons_per_atom": 1.8, "centre_eV": -1.18, "lower_mark_eV": -2.7, "upper_mark_eV": -0.2}, "Hf 5d": {"electrons_per_atom": 3.1, "centre_eV": -1.41, "lower_mark_eV": -2.8, "upper_mark_eV": -0.4}, "Zr 4d": {"electrons_per_atom": 3.2, "centre_eV": -1.38, "lower_mark_eV": -2.9, "upper_mark_eV": -0.4}}, "states_at_the_fermi_level_per_eV_per_atom": 0.64, "mean_states_per_eV_per_atom_in_ranges_from_the_fermi_level": {"−1.5 to 0 eV": 1.16, "−0.3 to 0 eV": 0.96, "0 to 0.3 eV": 0.65, "0 to 1.5 eV": 1.29}, "shares_at_the_fermi_level_percent": {"Hf 5d": 49, "Sc 3d": 21, "Zr 4d": 18, "the rest": 12}, "states_at_the_fermi_level_per_eV_per_atom_of_its_element": {"Sc 3d": 0.53, "Hf 5d": 0.62, "Zr 4d": 0.47}}, "structure": {"cell": {"a": 3.231, "b": 10.14, "c": 5.607}, "sites": [["Sc", "2a", 0, 0, 0], ["Hf", "4d", 0, 0.2506, 0.3294], ["Zr", "2b", 0, 0.5, 0.9953]], "relaxed_in": "r²SCAN", "starting_structure": "a calculated one from the Alexandria database"}, "ground_state": {"method": "r²SCAN", "program": "our DFT code", "energy_above_hull_meV_per_atom": 17, "magnetic_order": "none"}, "notes_on_the_results": {"notes": ["Within 1.5 eV of the Fermi level the density of states, per eV and atom and averaged over about 0.1 eV, is highest (1.76) at +1.15 eV. Within 1.5 eV of the Fermi level it is lowest (0.63) at +0.05 eV."]}, "run_times": {"this_property": ["Our DFT code, r²SCAN single point with density of states (4 atoms, 12×12×12 k-mesh, 21×21×21 k-mesh for the density of states): 49 s on 16 vCPUs (AMD EPYC)."]}}